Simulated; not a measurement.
{"material": "amorphous SiO₂/largely crystalline HfO₂ with an oxide layer of 75% Ga and 25% Ti", "family": "dipole layers between amorphous silica and largely crystalline hafnia", "design": {"dopant": "Ga", "codopant": "Ti", "share": 25}, "added_cations_1e14_per_cm2": {"Ga": 5.44, "Ti": 1.81}, "method": "Learned potentials made this structure. NEP89 quenched the two films, and PET-MAD relaxed them, and then, with every mass set to 25 u, melted the middle of the stack at 5000 K, held it at 3200 K for 4.5 ps, cooled it to 1400 K in 9 ps and then to 100 K, and relaxed it. r²SCAN at 500 eV (PAW, Γ point, dipole correction) then relaxed it for up to 12 steps, towards 0.12 eV/Å. Atoms tagged 0 stayed where the potentials put them, and those tagged 2 moved as one body. The undoped stacks' and crystalline oxides' values were calculated beforehand in the DFT code, with the same PAW files. A threshold shift is the vacuum step of a blank, which is the same stack with a layer of HfO₂, less this stack's.", "check_against_measurements": "This method missed its check: for six elements, differences between mean shifts were 0.32 V off, where 0.25 was allowed and predicting no change gives 0.44. That supports a large change's direction, and not its size. The other quantities are unchecked. No measured shift was compared for Ga. Measured with Ti alone, in other stacks: about +0.25 V for 1 nm of its oxide (Maeng et al., Applied Physics Letters 96, 082905, 2010).", "limits": "There is no silicon channel, gate metal or fixed charge, and the layer was put at the interface by hand. The potentials have no explicit long-range electrostatics. PET-MAD's energies favour large dipoles more than r²SCAN's do, so it probably exaggerates differences between layers. The slab's free faces can set its gap. The melt's height is fixed by an assumed volume for each oxide, which the added thickness mostly repeats.", "note": "This is one small glass. Its step scatters from glass to glass by 0.6 to 1.2 V, depending on the layer, so only the mean of many is a prediction. A state's shares are as the DFT code divides it among the atoms, and another division would give other shares.", "zero_of_the_shifts": "The blank only adds HfO₂ to HfO₂, which should shift nothing, yet its vacuum step lies 0.26 ± 0.05 V from that of the stack with no layer, for an unknown cause. So the zero of these shifts is unsure by about that much, and those from the blank were mostly more negative than the measured ones.", "threshold_shift_of_all_cells_V": {"mean": 0.077, "standard_error": 0.066, "cells": 128, "mean_from_the_stack_with_no_layer": 0.342}, "r2SCAN": {"vacuum_step_hafnia_less_silica_eV": -1.158, "slab_gap_eV": 3.191, "highest_filled_state_shares": {"Si": 0.0, "O": 0.95, "Hf": 0.05, "Ti": 0.0, "Ga": 0.0}, "lowest_empty_state_shares": {"Si": 0.0, "O": 0.2, "Hf": 0.04, "Ti": 0.75, "Ga": 0.01}, "threshold_shift_V": 0.196, "largest_force_left_eV_per_angstrom": 0.063, "dopants": {"Ga": {"effective_coordination_number": 4.22, "oxygen_bond_angstrom": 1.889, "share_of_its_oxygens_on_Si": 0.27, "share_of_its_oxygens_on_Hf": 0.59}, "Ti": {"effective_coordination_number": 3.8, "oxygen_bond_angstrom": 1.825, "share_of_its_oxygens_on_Si": 0.25, "share_of_its_oxygens_on_Hf": 0.5}}, "Si_O_Si_bridges": 44, "oxygens_on_one_Si": 8, "O_O_bonds": 0}, "structure_from_the_learned_potentials": {"cell_angstrom": [10.5, 10.5, 29.0], "elements": "Si O Si O O Si Si O Si O O O O Si O Si O O O O Si O Si O O Si Si Si O O O O Si O O Si O O O Si O O O Si O Si O O O O O O O Si Si O O O O O O O Si Si Si O Si O O Si O O Hf Hf Hf Hf Hf O O O Hf Hf O Hf Hf O O O O O O Hf O O O O O O Hf Hf O Hf O O O O O O Hf O O O Hf O Hf O Hf Hf O O O O O Hf O Hf O O O O O Hf Hf O Hf Hf O O O O O O O O O Ti O O Ga Ga O Ga O Ga O O O O O Ti O Ga O Ga O", "tags": "111100101001000000000101111000010101001010100010101100110001111111110011222122222111221121121212111112121112121222121121221212121221122121112122111111111111111111111", "positions_angstrom": [[7.234, 4.814, 9.33], [4.42, 3.042, 12.068], [1.09, 1.04, 11.74], [1.906, 9.201, 14.564], [0.617, 8.298, 5.947], [5.634, 7.336, 8.628], [5.58, 4.124, 11.761], [6.863, 6.361, 9.078], [9.072, 10.066, 11.539], [8.092, 10.269, 8.024], [0.619, 5.64, 6.083], [4.689, 7.867, 9.858], [3.835, 1.949, 5.457], [0.667, 4.243, 6.913], [4.625, 6.351, 7.802], [8.202, 0.136, 6.429], [4.425, 3.103, 7.699], [7.179, 9.641, 5.617], [0.771, 4.534, 8.512], [8.822, 2.155, 8.658], [4.677, 1.736, 8.537], [6.085, 4.046, 10.201], [8.435, 2.931, 7.291], [2.103, 8.72, 10.077], [6.779, 3.957, 12.81], [3.875, 6.298, 12.946], [4.107, 1.507, 11.62], [1.352, 7.004, 6.543], [7.817, 1.752, 6.306], [5.42, 7.312, 5.456], [9.778, 3.491, 6.591], [9.906, 9.17, 10.391], [3.579, 0.453, 6.1], [10.016, 4.769, 12.448], [2.006, 3.444, 6.48], [3.192, 7.578, 10.449], [9.753, 10.49, 5.949], [1.272, 7.04, 8.177], [4.446, 7.12, 14.247], [5.799, 8.831, 6.022], [5.292, 0.554, 12.16], [2.869, 7.014, 5.995], [2.646, 1.023, 12.256], [7.788, 0.97, 9.072], [6.238, 1.427, 8.861], [0.658, 9.84, 6.445], [8.484, 4.992, 10.36], [2.009, 0.063, 5.89], [0.166, 6.299, 10.418], [0.725, 9.852, 8.054], [8.193, 0.592, 10.589], [7.967, 9.679, 12.676], [3.978, 0.544, 7.678], [3.627, 3.347, 6.303], [1.723, 5.007, 14.649], [1.118, 0.638, 10.184], [5.976, 8.555, 7.615], [4.214, 4.76, 5.704], [7.401, 4.099, 7.814], [2.832, 5.197, 13.486], [0.781, 6.27, 14.694], [3.97, 1.613, 10.0], [9.458, 5.835, 11.371], [1.223, 5.893, 9.303], [10.218, 3.344, 13.09], [4.964, 5.61, 12.007], [0.813, 9.632, 9.648], [9.084, 7.054, 12.364], [4.566, 9.791, 5.539], [4.319, 6.324, 6.199], [10.391, 0.124, 12.41], [2.683, 6.073, 10.01], [6.866, 4.359, 22.012], [9.454, 2.606, 23.111], [4.203, 9.608, 23.104], [1.212, 2.598, 16.211], [9.456, 9.605, 23.108], [8.307, 0.859, 23.536], [5.457, 6.106, 21.528], [2.736, 6.108, 21.724], [1.62, 4.359, 22.015], [5.463, 6.635, 16.207], [1.344, 4.395, 19.927], [0.027, 2.692, 19.346], [9.453, 6.104, 23.11], [5.497, 4.361, 23.487], [6.458, 7.817, 19.865], [9.324, 4.42, 19.285], [0.247, 7.86, 23.477], [9.643, 8.322, 15.355], [1.416, 0.691, 19.761], [1.62, 7.859, 22.007], [2.16, 0.85, 16.354], [8.306, 4.359, 23.539], [4.442, 6.695, 18.106], [0.246, 4.354, 23.485], [3.843, 9.363, 18.933], [9.456, 1.04, 19.402], [0.502, 9.821, 15.91], [2.891, 0.648, 18.332], [6.757, 9.438, 17.627], [6.869, 7.853, 22.009], [1.707, 6.041, 18.052], [2.733, 2.61, 21.727], [6.675, 0.889, 19.894], [10.276, 1.149, 15.468], [3.262, 7.552, 12.093], [0.208, 2.601, 21.529], [10.366, 9.772, 19.323], [7.987, 6.104, 21.717], [1.45, 7.836, 19.873], [5.454, 2.616, 21.528], [6.87, 0.858, 22.009], [2.733, 9.609, 21.716], [5.764, 9.666, 19.376], [5.496, 0.86, 23.476], [2.712, 7.801, 18.24], [8.464, 8.005, 17.12], [8.307, 7.851, 23.536], [6.667, 4.161, 19.91], [7.982, 2.61, 21.722], [3.056, 7.862, 23.534], [6.91, 5.822, 17.686], [4.204, 2.61, 23.114], [9.365, 7.943, 19.246], [1.617, 0.858, 22.01], [0.493, 2.517, 11.964], [3.056, 0.857, 23.535], [6.948, 7.744, 15.792], [0.205, 9.61, 21.523], [5.497, 7.859, 23.48], [5.78, 5.874, 19.369], [5.452, 2.472, 19.407], [3.056, 4.362, 23.544], [4.205, 6.109, 23.113], [0.0, 6.194, 19.315], [5.456, 9.604, 21.521], [1.455, 9.377, 17.741], [5.032, 1.077, 17.596], [4.342, 4.242, 18.943], [0.212, 6.104, 21.53], [9.506, 6.218, 17.407], [0.247, 0.853, 23.483], [7.979, 9.606, 21.727], [0.836, 3.588, 14.307], [7.281, 4.334, 14.548], [3.707, 8.235, 16.372], [2.008, 2.67, 18.143], [8.581, 4.589, 17.497], [8.614, 1.892, 15.419], [2.338, 4.35, 16.017], [2.594, 4.441, 18.5], [9.517, 9.73, 17.388], [6.499, 0.003, 13.404], [8.424, 5.615, 14.734], [10.149, 3.137, 17.298], [5.12, 9.959, 14.742], [3.939, 1.388, 19.834], [7.179, 0.792, 15.068], [3.624, 8.801, 14.702], [7.771, 3.35, 16.257], [9.626, 6.894, 14.138], [5.723, 4.955, 15.233], [5.992, 0.076, 16.349], [8.877, 2.819, 13.816]]}, "structure_after_r2SCAN": {"cell_angstrom": [10.5, 10.5, 29.0], "elements": "Si O Si O O Si Si O Si O O O O Si O Si O O O O Si O Si O O Si Si Si O O O O Si O O Si O O O Si O O O Si O Si O O O O O O O Si Si O O O O O O O Si Si Si O Si O O Si O O Hf Hf Hf Hf Hf O O O Hf Hf O Hf Hf O O O O O O Hf O O O O O O Hf Hf O Hf O O O O O O Hf O O O Hf O Hf O Hf Hf O O O O O Hf O Hf O O O O O Hf Hf O Hf Hf O O O O O O O O O Ti O O Ga Ga O Ga O Ga O O O O O Ti O Ga O Ga O", "tags": "111100101001000000000101111000010101001010100010101100110001111111110011222122222111221121121212111112121112121222121121221212121221122121112122111111111111111111111", "positions_angstrom": [[7.243, 4.812, 9.308], [4.417, 3.098, 12.045], [1.136, 1.042, 11.686], [2.057, 9.136, 14.258], [0.617, 8.298, 5.947], [5.634, 7.336, 8.628], [5.654, 4.092, 11.733], [6.863, 6.361, 9.078], [9.128, 10.062, 11.495], [8.092, 10.269, 8.024], [0.619, 5.64, 6.083], [4.705, 7.886, 9.846], [3.835, 1.949, 5.457], [0.667, 4.243, 6.913], [4.625, 6.351, 7.802], [8.202, 0.136, 6.429], [4.425, 3.103, 7.699], [7.179, 9.641, 5.617], [0.771, 4.534, 8.512], [8.822, 2.155, 8.658], [4.677, 1.736, 8.537], [6.12, 4.01, 10.167], [8.435, 2.931, 7.291], [2.124, 8.701, 10.05], [6.866, 3.787, 12.734], [4.052, 6.343, 12.87], [4.141, 1.555, 11.604], [1.352, 7.004, 6.543], [7.817, 1.752, 6.306], [5.42, 7.312, 5.456], [9.778, 3.491, 6.591], [9.934, 9.161, 10.348], [3.579, 0.453, 6.1], [10.079, 4.781, 12.38], [2.006, 3.444, 6.48], [3.208, 7.56, 10.401], [9.753, 10.49, 5.949], [1.272, 7.04, 8.177], [4.706, 7.271, 14.041], [5.799, 8.831, 6.022], [5.364, 0.638, 12.119], [2.869, 7.014, 5.995], [2.681, 1.066, 12.242], [7.788, 0.97, 9.072], [6.238, 1.427, 8.861], [0.658, 9.84, 6.445], [8.526, 4.973, 10.29], [2.009, 0.063, 5.89], [0.21, 6.316, 10.399], [0.725, 9.852, 8.054], [8.228, 0.598, 10.577], [8.029, 9.669, 12.625], [3.978, 0.544, 7.678], [3.627, 3.347, 6.303], [1.857, 4.993, 14.566], [1.193, 0.624, 10.141], [5.976, 8.555, 7.615], [4.214, 4.76, 5.704], [7.401, 4.099, 7.814], [3.064, 5.271, 13.54], [0.836, 6.188, 14.57], [3.967, 1.644, 9.991], [9.48, 5.824, 11.298], [1.25, 5.884, 9.286], [10.314, 3.358, 13.016], [5.136, 5.619, 11.956], [0.845, 9.623, 9.631], [9.057, 7.035, 12.269], [4.566, 9.791, 5.539], [4.319, 6.324, 6.199], [10.463, 0.096, 12.342], [2.724, 6.047, 9.963], [6.941, 4.32, 21.714], [9.528, 2.567, 22.813], [4.278, 9.569, 22.805], [1.42, 2.395, 15.88], [9.53, 9.566, 22.81], [8.381, 0.82, 23.238], [5.532, 6.068, 21.23], [2.81, 6.069, 21.425], [1.694, 4.32, 21.717], [5.566, 6.7, 15.97], [1.434, 4.361, 19.588], [0.126, 2.56, 19.037], [9.527, 6.065, 22.812], [5.572, 4.322, 23.189], [6.502, 7.773, 19.589], [9.47, 4.306, 18.87], [0.322, 7.822, 23.179], [9.76, 8.272, 15.133], [1.493, 0.67, 19.462], [1.694, 7.82, 21.709], [2.456, 0.749, 16.027], [8.38, 4.32, 23.241], [4.458, 6.655, 17.824], [0.321, 4.315, 23.186], [3.941, 9.326, 18.648], [9.512, 0.961, 19.241], [0.628, 9.735, 15.576], [3.013, 0.604, 18.068], [6.884, 9.476, 17.408], [6.943, 7.814, 21.71], [1.737, 6.06, 17.731], [2.807, 2.572, 21.429], [6.737, 0.867, 19.611], [10.551, 1.021, 14.987], [3.304, 7.513, 12.027], [0.283, 2.562, 21.231], [10.462, 9.74, 19.039], [8.062, 6.066, 21.419], [1.534, 7.806, 19.587], [5.529, 2.578, 21.229], [6.945, 0.82, 21.711], [2.807, 9.57, 21.417], [5.846, 9.627, 19.131], [5.57, 0.821, 23.178], [2.771, 7.794, 17.953], [8.567, 8.071, 16.88], [8.381, 7.812, 23.238], [6.736, 4.151, 19.585], [8.057, 2.571, 21.424], [3.131, 7.823, 23.236], [6.922, 5.898, 17.483], [4.278, 2.571, 22.815], [9.461, 7.942, 18.96], [1.692, 0.819, 21.711], [0.474, 2.5, 11.842], [3.131, 0.818, 23.236], [7.077, 7.771, 15.564], [0.28, 9.571, 21.225], [5.572, 7.82, 23.182], [5.74, 5.834, 19.124], [5.51, 2.446, 19.106], [3.13, 4.323, 23.246], [4.28, 6.07, 22.815], [0.098, 6.15, 19.01], [5.53, 9.565, 21.222], [1.547, 9.361, 17.443], [5.126, 1.162, 17.346], [4.362, 4.202, 18.65], [0.287, 6.065, 21.232], [9.527, 6.221, 17.164], [0.321, 0.814, 23.185], [8.054, 9.567, 21.428], [1.08, 3.563, 14.096], [7.353, 4.248, 14.474], [3.82, 8.27, 16.128], [2.054, 2.586, 17.843], [8.421, 4.726, 17.357], [8.932, 1.928, 15.526], [2.426, 4.296, 15.944], [2.632, 4.407, 18.066], [9.627, 9.801, 17.091], [6.641, 0.11, 13.326], [8.451, 5.574, 14.609], [10.197, 2.524, 16.926], [5.287, 10.084, 14.62], [4.014, 1.338, 19.58], [7.432, 0.897, 14.993], [3.787, 8.914, 14.491], [7.809, 3.384, 16.221], [9.677, 6.803, 13.997], [5.79, 4.983, 15.058], [6.184, 0.194, 16.179], [9.051, 2.899, 13.892]]}, "run_times": ["melt and quench of 2 cells with the learned potential PET-MAD, 64 runs (165 atoms): 2,139 to 5,651 s each on 4 vCPUs (AMD EPYC, Intel Xeon).", "r²SCAN relaxation, 128 runs (165 atoms): 107 to 778 s each on 16 vCPUs (AMD EPYC, Intel Xeon).", "HSE06 single point, 4 runs (165 atoms): 545 to 797 s each on 16 vCPUs (AMD EPYC)."]}